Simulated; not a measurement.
{"formula": "NiMoO4", "space_group": "C2/m", "property": "dielectric response", "method": {"name": "PBEsol+U (U = 4.38 eV on Mo and 6.2 eV on Ni) perturbation theory, at 0 K, in its magnetic order", "program": "dft", "known_error": "In our tests of PBEsol on magnetic insulators, nearly all with a U, the electronic permittivity was typically 17% above the measured one (17 crystals, whose mean errors ran from 5 to 40%), and the static one typically 15% off, mostly too high, and at worst by about 43% (19, many measured at room temperature)."}, "notes": ["The indices and the reflectance, at normal incidence, hold well below the gap and above the vibrations, and the polarisability is by Clausius and Mossotti's relation. A single permittivity is a mean over directions, and the single index and the reflectance follow from the mean electronic permittivity. The principal indices are listed lowest first, and the birefringence is their spread.", "Tensors have x along a and y in the plane of a and b, and a Born tensor is that of the atom at its site's listed position, with a row for each direction of the field. An element's sites are numbered in the structure's order.", "The listed frequencies are harmonic, at Γ and transverse, with each degenerate set given once. Stability away from Γ wasn't calculated.", "The remaining notes are on the crystal's structure and ground state.", "In our tests on oxides of divalent Mn or Ni, the gap in r²SCAN with a U was mostly too narrow, by up to 1.8 eV.", "r²SCAN+U can choose the wrong magnetic order, or give one to a crystal that really has none."], "caution": "Some of these results are doubtful; see the notes after them.", "values": {"static_permittivity": 10.2, "electronic_permittivity": 4.78, "ionic_permittivity": 5.42, "refractive_index": 2.19, "principal_refractive_indices": [2.145, 2.151, 2.261], "birefringence": 0.117, "reflectance_below_the_gap": 0.139, "electronic_polarisability_Å3_per_formula_unit": 9.82, "static_permittivity_tensor": [[9.18, 0, -1.29], [0, 8.92, 0], [-1.29, 0, 12.5]], "electronic_permittivity_tensor": [[4.68, 0, -0.19], [0, 4.63, 0], [-0.19, 0, 5.03]], "born_charges_e": [{"site": "Ni1", "mean": 2.69, "tensor": [[2.73, 0, -0.12], [0, 2.74, 0], [-0.51, 0, 2.6]]}, {"site": "Ni2", "mean": 2.64, "tensor": [[3.12, 0, -0.13], [0, 2.38, 0], [-0.44, 0, 2.43]]}, {"site": "Mo1", "mean": 5.01, "tensor": [[4.66, 0, -0.47], [0, 4.64, 0], [0.21, 0, 5.72]]}, {"site": "Mo2", "mean": 5.23, "tensor": [[4.44, 0, -0.41], [0, 4.98, 0], [-0.07, 0, 6.28]]}, {"site": "O1", "mean": -2.35, "tensor": [[-2.46, 0, 1.29], [0, -1.54, 0], [1.8, 0, -3.06]]}, {"site": "O2", "mean": -2.26, "tensor": [[-1.35, 0, 0.29], [0, -1.81, 0], [-0.09, 0, -3.61]]}, {"site": "O3", "mean": -2.25, "tensor": [[-1.93, -0.17, 0.71], [0.07, -1.56, 0.64], [0.6, 0.71, -3.27]]}, {"site": "O4", "mean": -1.6, "tensor": [[-2.08, -1.25, -0.52], [-1.4, -1.81, -0.54], [-0.58, -0.47, -0.93]]}, {"site": "O5", "mean": -1.62, "tensor": [[-1.57, -1.3, -0.41], [-1.21, -2.33, -0.54], [-0.47, -0.7, -0.98]]}], "infrared_active_frequencies_cm-1": [109, 120, 179, 187, 200, 203, 213, 217, 223, 248, 256, 260, 264, 287, 320, 325, 332, 334, 361, 367, 384, 394, 395, 401, 435, 571, 664, 688, 703, 935, 936, 949, 957], "permittivity_that_each_adds": [0.04, 0.0, 0.21, 0.0, 0.15, 0.07, 0.01, 0.0, 0.23, 0.22, 0.55, 0.17, 0.03, 0.36, 0.0, 0.06, 0.27, 0.03, 0.08, 0.01, 0.53, 0.04, 0.26, 0.18, 0.12, 1.28, 0.01, 0.04, 0.03, 0.12, 0.15, 0.09, 0.06], "other_optical_frequencies_cm-1": [94, 111, 139, 139, 145, 153, 156, 168, 175, 197, 229, 236, 249, 260, 264, 271, 272, 305, 321, 352, 364, 366, 381, 381, 402, 412, 437, 483, 602, 627, 703, 727, 900, 918, 962, 976], "highest_polar_longitudinal_frequency_cm-1": 1013}, "measured": ["Measured: highest zone-centre phonon 961.7 cm⁻¹ (single crystal, 295 K, Raman spectroscopy)."], "structure": {"cell": {"a": 9.611, "b": 8.793, "c": 7.65, "beta": 114.03}, "sites": [["Ni", "4g", 0, 0.1856, 0], ["Ni", "4i", 0.1852, 0, 0.3426], ["Mo", "4h", 0, 0.2188, 0.5], ["Mo", "4i", 0.2194, 0, 0.8619], ["O", "4i", 0.1503, 0, 0.0603], ["O", "4i", 0.1529, 0, 0.5888], ["O", "8j", 0.0011, 0.1513, 0.7368], ["O", "8j", 0.1559, 0.3381, 0.5793], ["O", "8j", 0.1613, 0.3443, 0.0783]], "relaxed_in": "r²SCAN+U (U = 2.4 eV on Ni and 2.7 eV on Mo)", "starting_structure": "a calculated one from the Materials Project"}, "ground_state": {"method": "r²SCAN+U", "program": "dft", "energy_above_hull_meV_per_atom": 0, "magnetic_order": "ferromagnetic", "kind_of_order_is_decided_in_this_method": false}, "notes_on_the_results": {"notes": ["Perturbation theory here doesn't take r²SCAN+U with spin, so the crystal was relaxed again in PBEsol+U, with a U of 4.38 eV on Mo and 6.2 eV on Ni. These results are for that crystal, and the structure that is given is the one from which it began. The new cell is 0.1% smaller, and its gap on the k-mesh is 2.99 eV.", "Of the 5.42 that the ions add to the mean permittivity, 1.28 comes from the vibration at 571 cm⁻¹ (kinetic energy 80% O and 19% Mo), 0.55 from that at 256 cm⁻¹ (49% O, 30% Ni and 21% Mo) and 0.53 from that at 384 cm⁻¹ (85% O and 13% Mo). The lowest vibration that adds 0.1 or more is at 179 cm⁻¹ (78% O and 14% Mo), and adds 0.21. The polar vibrations' mean frequency, weighted by what each adds and taken over inverse squares, is 321 cm⁻¹. That leaves out those under 179 cm⁻¹, which together add only 0.04.", "The lowest optical vibration's kinetic energy is 51% Mo, 33% Ni and 16% O, and the highest one's 92% O.", "The structure's symmetry forbids piezoelectricity.", "The remaining notes are on the crystal's structure and ground state.", "The magnetic order is undecided, since the lowest states are too close to rank with confidence.", "The gap depends on the order: in r²SCAN+U and on the same k-points, another state, with opposed spins and no net moment, has a gap that is 0.14 eV wider."]}, "run_times": {"this_property": ["PBEsol+U single point (24 atoms, 36 k-points, spin-polarised): 34 s on 4 vCPUs (AMD EPYC).", "PBEsol+U single point (24 atoms, 144 k-points, spin-polarised): 47 s on 16 vCPUs (Intel Xeon).", "PBEsol+U relaxation (24 atoms, 36 k-points, spin-polarised, 8 steps): 38 s on 16 vCPUs (AMD EPYC).", "PBEsol+U single point with band energies, 3 runs (24 atoms, 144 k-points, spin-polarised): from 25 s (bands at 34 k-points) to 82 s (bands at 63 k-points) on 16 vCPUs (AMD EPYC), summing to 2.3 min.", "PBEsol+U DFPT Γ-point phonons, permittivity and Born charges with their ground state (24 atoms, 36 k-points, 4×4×4 k-mesh for the field's response in a reduced basis, spin-polarised): 24 min on 16 vCPUs (AMD EPYC).", "Together these used 7.4 vCPU-hours."]}}